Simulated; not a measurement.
{"formula": "Zr3Au2Zn", "space_group": "P4/mmm", "property": "electric field gradients and quadrupole couplings", "method": {"name": "r²SCAN", "program": "dft", "known_error": "These runs use the DFT code's usual PAW data, as the ground state did."}, "notes": ["The gradients are for atoms at rest. Vzz is the tensor's principal value of largest size. A coupling is the size of eQVzz/h, for the isotope's tabulated quadrupole moment Q (Stone, IAEA, INDC(NDS)-0833, 2021). A site's number counts its element's sites in the structure's order.", "Spin–orbit coupling is left out, which can move the gradients at and beside Au. In our tests it moved some heavy elements' by next to nothing, and Bi's in Bi₂Se₃ by over half.", "The gradients are those of the magnetic state, whose order, uneven filling of the orbitals or slight distortion can give a site a gradient or an asymmetry that the structure's symmetry forbids. Where it makes a site's atoms differ, the largest is given. An NQR line leaves out the hyperfine field of that order, which would split it.", "The remaining notes are on the crystal's structure and ground state.", "r²SCAN can give a metal moments that are too large, or that the real one lacks, and can choose the wrong order."], "caution": "Some of these results are doubtful; see the notes after them.", "structure": {"cell": {"a": 3.387, "c": 10.209}, "sites": [["Zr", "1a", 0, 0, 0], ["Zr", "2g", 0, 0, 0.3407], ["Au", "2h", 0.5, 0.5, 0.183], ["Zn", "1d", 0.5, 0.5, 0.5]], "relaxed_in": "r²SCAN", "starting_structure": "a calculated one from the Alexandria database"}, "values": {"sites": {"Zr1": {"Vzz_1e21_V_per_m2": -1.31, "asymmetry": 0.0, "isotope": "91Zr", "quadrupole_coupling_size_MHz": 5.6, "highest_NQR_line_MHz": 1.68}, "Zr2": {"Vzz_1e21_V_per_m2": null}, "Au": {"Vzz_1e21_V_per_m2": -11.1, "asymmetry": 0.0, "Vzz_axis": "along c", "isotope": "197Au", "quadrupole_coupling_size_MHz": 147, "highest_NQR_line_MHz": 73.6}, "Zn": {"Vzz_1e21_V_per_m2": 1.13, "asymmetry": 0.0, "isotope": "67Zn", "quadrupole_coupling_size_MHz": 3.33, "highest_NQR_line_MHz": 0.998}}}, "ground_state": {"method": "r²SCAN", "program": "dft", "energy_above_hull_meV_per_atom": 65, "magnetic_order": "antiferromagnetic", "kind_of_order_is_decided_in_this_method": false}, "notes_on_the_results": {"notes": ["In 10²¹ V/m², Vzz comes out as +0.14 (asymmetry 0.00) at Zr2. That isn't given as a value, since it changes much with the k-points.", "By Löwdin's projections in the DFT code, Au's d orbitals hold 9.54 electrons, and dxy + dx²−y² − (dxz + dyz)/2 − dz² is 0.00, with z along the axis of Vzz. These counts move charge from anions to cations, so they compare only between sites with like neighbours, and to about 0.03 electron. A positive imbalance makes Vzz more positive, but uneven p orbitals, which aren't counted, often outweigh it.", "The gradient at Au is less sure than the known error says. Those of linear gold(I) were 11 to 38% too small, and those of square-planar gold(III) up to 1.9 mm/s off, most of all where the measured one is near zero.", "At Zr1 and Zn, a coarser mesh of k-points may change the gradient by up to a quarter, or by 0.04 × 10²¹ V/m² where it is small.", "The remaining notes are on the crystal's structure and ground state.", "The magnetic order is undecided, since the lowest states are too close to rank with confidence."]}, "run_times": {"this_property": ["r²SCAN single point with electric field gradients (12 atoms, 784 k-points, spin-polarised): 2.8 min on 4 vCPUs (Intel Xeon).", "r²SCAN single point with electric field gradients on a coarser k-mesh as a check (12 atoms, 484 k-points, spin-polarised): 87 s on 4 vCPUs (Intel Xeon).", "r²SCAN single point (12 atoms, 484 k-points, spin-polarised): 27 s on 16 vCPUs (AMD EPYC).", "Together these used 24 vCPU-minutes."]}}